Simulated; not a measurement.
{"formula": "CsK2Bi2Br9", "space_group": "P321", "property": "spin–orbit splittings at the band edges", "method": {"name": "r²SCAN with spin–orbit coupling", "program": "dft", "known_error": "In our tests on 11 semiconductors with no atom heavier than tellurium, r²SCAN's split-off energies were typically 5% under the measured ones (in Carrier and Wei, arXiv:cond-mat/0403409), while its gaps are usually too narrow, and its spin splittings have had only one test against measurement (Sakano et al., arXiv:1205.3005)."}, "notes": ["The bands, and so the gap, were made self-consistent with spin–orbit coupling, with no atom moved.", "Coordinates of k are in the reciprocal axes of the conventional cell.", "The remaining notes are on the crystal's structure and ground state.", "Without spin–orbit coupling, the gap in r²SCAN+rVV10 of a compound of Pb, Bi or Po can be far wider than the real one, as it is in PbTe and Bi₂Te₃.", "With spin–orbit coupling a gap in r²SCAN+rVV10 is usually too narrow, so it needn't be nearer the real one than the gap without."], "caution": "The crystal's structure or ground state is in some doubt; see the notes after the results.", "structure": {"cell": {"a": 7.822, "c": 9.803}, "sites": [["Cs", "1a", 0, 0, 0], ["K", "2d", "1/3", "2/3", 0.3685], ["Bi", "2d", "1/3", "2/3", 0.8087], ["Br", "3e", 0.4787, 0, 0], ["Br", "6g", 0.1458, 0.8166, 0.6561]], "relaxed_in": "r²SCAN+rVV10", "starting_structure": "a calculated one, made by putting other elements into a structure from the Materials Project or the Crystallography Open Database and relaxing it with the learned potential PET-OMat"}, "values": {"r²SCAN_gap_without_the_coupling_eV": 2.8, "r²SCAN_gap_with_the_coupling_eV": 1.82, "valence_top_at": "near k = (0.08, 0.08, 0)", "conduction_bottom_at": "near k = (0, 0, 0.46)", "valence_spin_splitting_meV": 20, "valence_spin_splitting_coefficient_α_eV_Å": 0.09, "conduction_spin_splitting_meV": 24, "conduction_spin_splitting_coefficient_α_eV_Å": 0.45}, "ground_state": {"method": "r²SCAN+rVV10", "program": "dft", "energy_above_hull_meV_per_atom": 48, "magnetic_order": "none"}, "notes_on_the_results": {"notes": ["Without the coupling, neither edge is a threefold level that lies clear of the other bands, so no split-off energy is given.", "Spins at the valence edge: the band's two branches lie 20 meV apart. The edge lies 0.134 Å⁻¹ from Γ, where time reversal makes them meet, and 11 meV higher than the band there. Near Γ they part by 2αk, with a linear coefficient α of 0.09 eV Å across [0 0 1] and 0.06 along it. The spins point towards the point or away from it, in a radial pattern, one way where k lies along [0 0 1] and the other way where it lies across that. Their component along any one axis makes up at most 40% of their squared length, with each direction of k weighted by its splitting squared. Rashba's pattern makes up 0% of the spins' squared length, with the same weights.", "Spins at the conduction edge: the band's two branches lie 24 meV apart. The edge lies 0.027 Å⁻¹ from A, where time reversal makes them meet, and 7.6 meV lower than the band there. Near A they part by 2αk, with a linear coefficient α of 0.45 eV Å along [0 0 1] and 0.07 across it. The spins keep mostly to one axis, along [0 0 1]. Their component along it makes up 97% of their squared length, with each direction of k weighted by its splitting squared. Rashba's pattern makes up 0% of the spins' squared length, with the same weights.", "The remaining notes are on the crystal's structure and ground state.", "The crystal's relaxation moved far from the starting structure."]}, "run_times": {"this_property": ["r²SCAN single point, 2 runs (14 atoms): 14 s (18 k-points) and 29 s (100 k-points) on 4 vCPUs (Intel Xeon).", "r²SCAN single point with band energies (14 atoms, 18 k-points, bands at 44 k-points): 16 s on 16 vCPUs (Intel Xeon).", "r²SCAN single point with band energies, 2 runs (14 atoms, 18 k-points): 13 s (bands at 12 k-points) and 27 s (bands at 16 k-points) on 4 vCPUs.", "r²SCAN+SOC single point with band energies (14 atoms, 18 k-points, with a search for the band edges over many further k-points): 93 s on 16 vCPUs (Intel Xeon).", "Together these used 35 vCPU-minutes."]}}